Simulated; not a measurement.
{"formula": "K3WCl2F6", "space_group": "P-3m1", "property": "refractive index and optical absorption", "method": {"name": "r²SCAN+U by independent particles, moved to HSE06's gap, without excitons, local fields, phonons or spin–orbit coupling", "program": "dft", "known_error": "We have no test on magnets, and in our tests on 54 other crystals with direct gaps over 1.2 eV, it missed the refractive index measured below the gap by 3% on average."}, "notes": ["In a magnet one shift for all transitions is crude, and those within an ion's own shell, which colour many such crystals, are missing. If p, d or f levels of W form a band edge, spin–orbit coupling mixes them, which can brighten a weak or forbidden transition, though not one that parity forbids, and can shrink the spread between polarisations.", "Spin–orbit coupling, which is left out, may change the gap and this spectrum.", "The onsets share the error of HSE06's gap. In our one test on a magnet of a 4d or 5d metal HSE06's gap was about 2 eV wider than the measured one, and in 44 magnetic insulators of 3d metals it missed by 0.7 eV on average.", "The remaining notes are on the crystal's structure and ground state.", "The gap in r²SCAN+U may be too narrow, but a U on Mo or W can also open a gap in a crystal that is really a metal.", "The magnetic orders were compared without spin–orbit coupling, which is strong on W, and can change which is lowest.", "r²SCAN+U can choose the wrong magnetic order, or give one to a crystal that really has none.", "A U can give moments to a compound with one d electron that really has none, as it does the metal SrVO₃, and VO₂, whose ions really pair."], "structure": {"cell": {"a": 8.029, "c": 4.304}, "sites": [["K", "3e", 0.5, 0, 0], ["W", "1b", 0, 0, 0.5], ["Cl", "2d", "1/3", "2/3", 0.4738], ["F", "6i", 0.1157, 0.8843, 0.7364]], "relaxed_in": "r²SCAN+U (U = 3 eV on W)", "starting_structure": "a calculated one from the Alexandria database"}, "values": {"refractive_index_at_long_wavelengths": 1.57, "electronic_permittivity": 2.48, "refractive_index_at_589_nm": 1.6, "refractive_index_at_589_nm_by_polarisation": {"across c": 1.6, "along c": 1.59}, "birefringence_at_long_wavelengths": 0.001, "birefringence_at_589_nm": 0.004, "abbe_number": null, "onset_of_direct_absorption_at_1_per_μm_eV": 3.35, "onset_above_band_gap_eV": 1.13, "onset_of_direct_absorption_at_10_per_μm_eV": 5.95, "direct_absorption_at_589_nm_per_μm": 0, "efficiency_of_an_ideal_solar_cell_0.5_μm_thick_by_direct_absorption_percent": 1.1}, "ground_state": {"method": "r²SCAN+U", "program": "dft", "energy_above_hull_meV_per_atom": 34, "magnetic_order": "antiferromagnetic"}, "notes_on_the_results": {"notes": ["Every transition is moved up by 0.04 eV, which makes the least direct gap 2.21 eV, as in HSE06. That is also its band gap.", "The transition across r²SCAN+U's least direct gap is forbidden or nearly so: its Kane energy 2|p|²/m is under 0.01 eV. No transition at that point up to 3.0 eV higher has a mean Kane energy of 1 eV.", "Direct absorption that is under 1 per μm, but can still matter in a thick piece, begins at the least direct gap of 2.21 eV.", "Some polarisation reaches 1 per μm at 3.31 eV, and at 3.64 eV all of them do, a spread of 0.33 eV. By axis, it is first reached at 3.31 eV across c and 3.64 eV along c. In between, the strongest absorption falls back to 0.96 per μm, at 3.56 eV.", "Up to 9 eV, the mean ε₂, smoothed by 0.1 eV, has 5 peaks, of which the lowest in energy and the most prominent are 0.16 at 3.4 eV, 2.3 at 6.9 eV, 2.2 at 7.3 eV and 1.6 at 8.2 eV.", "The mean index rises by 0.0175 from 656 to 486 nm, for an Abbe number of 34.0, which doesn't count, since the crystal absorbs at or near those wavelengths.", "Sunlight (AM1.5G) offers 10.4 mA/cm² above the band gap of 2.21 eV, of which a film 500 nm thick on a mirror, with no reflection at its front, absorbs 0.6. With only the radiative loss of a perfect absorber with that gap, a film's efficiency would be 1.1%.", "The remaining notes are on the crystal's structure and ground state.", "The crystal's relaxation began in space group C2/m with 12 atoms in the primitive cell, and ended within 0.03 Å of the higher symmetry of space group P-3m1."]}, "run_times": {"this_property": ["HSE06 single point with band energies, 2 runs (24 atoms, 16 k-points, bands at 4 k-points, spin-polarised): 1.8 to 3.0 min each on 16 vCPUs (Intel Xeon).", "PBEsol+U single point, 2 runs (24 atoms, 6 k-points, spin-polarised): 18 s each on 4 vCPUs (Intel Xeon).", "PBEsol+U search for the lowest filling of the orbitals (24 atoms, 6 k-points, spin-polarised, light settings): 2.0 min on 4 vCPUs (Intel Xeon).", "r²SCAN+U single point with independent-particle optics (24 atoms, 75 k-points, 200 bands, k·p interpolation between the k-points, spin-polarised): 3.0 min on 16 vCPUs (Intel Xeon).", "r²SCAN+U single point with independent-particle optics (24 atoms, 75 k-points, 1 k-point for the optics, 49 empty bands, spin-polarised): 36 s on 16 vCPUs (Intel Xeon).", "Together these used 2.4 vCPU-hours."]}}